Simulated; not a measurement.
{"formula": "Ta2NiSe4S2", "space_group": "C2/m", "property": "Bader charges", "method": {"name": "r²SCAN+rVV10, with Bader's analysis of the density", "program": "our DFT code", "known_error": "In our tests on over 100 crystals, our DFT code's and VASP's mean charges of an element differed by 0.01 e in the median, and by about 0.3 e at most, in perchlorates, where our DFT code's match a calculation with all the electrons."}, "notes": ["Sites are numbered by element in the order of the structure's list, and are given only where an element's atoms differ by 0.05 e or more.", "A Bader charge is not an oxidation state: in a salt it's usually smaller, and in an alloy it also counts how the atoms share the space.", "Our own script averages the atoms' charges, and gives any maximum of the density on a bond between two like atoms of a non-metal or metalloid to those atoms.", "Electrons between the atoms, as in an electride, count as an atom's unless the density has a maximum there.", "The values leave out spin–orbit coupling."], "structure": {"cell": {"a": 12.385, "b": 3.34, "c": 10.044, "beta": 116.36}, "sites": [["Ni", "2a", 0, 0, 0], ["Ta", "4i", 0.3265, 0, 0.7185], ["Se", "4i", 0.0022, 0, 0.7695], ["Se", "4i", 0.3406, 0, 0.4547], ["S", "4i", 0.1965, 0, 0.1153]], "relaxed_in": "r²SCAN+rVV10", "starting_structure": "a calculated one from the Open Quantum Materials Database"}, "values": {"mean_charges_e": {"Ni": 0.41, "Ta": 1.89, "Se": -0.65, "S": -0.8}, "charges_of_unlike_sites_e": {"Se1": -0.59, "Se2": -0.71}, "mean_basin_volumes_Å3": {"Ni": 12.6, "Ta": 12.7, "Se": 25.6, "S": 22.9}}, "ground_state": {"method": "r²SCAN+rVV10", "program": "our DFT code", "energy_above_hull_meV_per_atom": 13, "magnetic_order": "none"}, "run_times": {"this_property": ["Our DFT code, r²SCAN+rVV10 single point with Bader charges (9 atoms, 480 k-points): 17 s on 16 vCPUs (AMD EPYC)."]}}